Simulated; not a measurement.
{"formula": "InAlO3", "space_group": "P6_3/mmc", "property": "point defect", "of": {"defect": "In on Al's site"}, "method": {"name": "r²SCAN supercell at one k-point, searched from several starting structures in PBEsol, corrected for its size, and set against HSE06's band edges", "program": "VASP 6.6.1, with our DFT code for the band edges and the permittivity, and pydefect 0.10.1 for the correction", "known_error": "This sort of defect wasn't checked systematically, but donors' levels deeper than 0.1 eV were 0.4 eV from measured ones on average, and anion vacancies' 0.6 eV; formation energies were 0.5 eV off for Schottky and Frenkel pairs, nearly all in halides, and a like calculation of neutral oxygen vacancies was 0.8 eV off."}, "notes": ["Charges from +2 to −2 were calculated, in a supercell of 90 atoms whose images lie 9.8 Å apart. There, at one mean-value k-point, away from Γ, VASP relaxed 17 defect structures with PBEsol, and then, with r²SCAN, the best at each charge that the defect held. A relaxation stops, often at its first step in the second functional, once it is predicted to gain under 4 meV more in the first or 8 meV in the second, and that gain is counted. One that runs out of steps may have up to 50 meV left. The size correction (after Kumagai and Oba) uses a static permittivity of 8.9 to 11.7 by axis.", "O₂ is taken as no richer than at 1000 K and 1 bar, and all else is at 0 K.", "An electron that might trap itself beside it wasn't sought. Only the nearest neighbours are listed, so longer bonds may be left out. HSE06 often makes so wide a gap too narrow, by a few tenths of an eV or, in the widest, by over 2 eV, so levels may lie further from one edge or both than is given, and one just inside the true gap may be missed. The edges' error also passes into the formation energies of charged states, and of those with a shallow or localised carrier.", "The remaining notes are on the crystal's structure and ground state.", "The gap in r²SCAN is typically 20 to 30% too narrow, by our tests."], "caution": "Some of these results are doubtful; see the notes after them.", "values": {"host_band_gap_eV": 4.05, "stable_charges": [0], "transition_levels": [], "formation_energy_with_fermi_level_at_valence_band_top_eV": {"0": 0.48}, "formation_energy_with_fermi_level_in_mid_gap_eV": 0.48, "growth_for_these_energies": {"favours_the_defect": "most", "chemical_potentials_from_elements_at_0_K_eV": {"In": 0.0, "Al": -3.64}, "in_equilibrium_with": ["the phases into which the crystal would decompose, in its place", "solid Al₂O₃ from the Materials Project", "solid In₂O₃ from the Materials Project"]}}, "structure": {"cell": {"a": 3.251, "c": 11.871}, "sites": [["In", "2a", 0, 0, 0], ["Al", "2c", "1/3", "2/3", 0.25], ["O", "2b", 0, 0, 0.25], ["O", "4f", "1/3", "2/3", 0.0917]], "relaxed_in": "r²SCAN", "starting_structure": "a calculated one from the Materials Project"}, "ground_state": {"method": "r²SCAN", "program": "our DFT code", "energy_above_hull_meV_per_atom": 32, "magnetic_order": "none"}, "notes_on_the_results": {"notes": ["Aligned by the mean electrostatic potential, HSE06's valence-band top lies 0.84 eV below r²SCAN's, and its conduction-band bottom 0.17 eV above r²SCAN's, whose gap is 3.05 eV with the supercell's settings. Unless it is said below, a deep level stays put while those edges move, so its depth changes by that edge's shift.", "At a charge of 0, it has 5 O at 2.04 to 2.09 Å, where Al had 5 O at 1.88 Å. At a charge of +1 the defect has the localised hole. 66% of its orbital is on one O, with 12% in all on two more O nearby. The first O's 2 bonds to Al, of 1.81 Å, lengthen by 0.06 Å, and its bond to In, of 2.09 Å, lengthens by 0.13 Å.", "These energies put the crystal 32 meV per atom above its competing phases of other formulas, so it is taken as level with them, which narrows the chemical potentials' range or fixes them.", "The following capture's numbers are only for information, and aren't settled, since the energy of one of its two charges isn't. At a charge of +1 the defect can capture an electron from the conduction-band bottom, which frees 3.46 eV. The atoms then move, by 1.9 amu^½ Å in mass-weighted distance, and give 0.96 eV to phonons, so the emission peaks at 2.50 eV. Of that relaxation, 0.29 eV is the correction for the cell's size, mostly for the ions' polarisation beyond it. The motion and its forces are only those within the cell. By the forces that set off that motion, the phonons' mean energy is 67 meV, and so the Huang–Rhys factor is 14. That makes the band 0.60 eV wide at half its height in the cold, and 0.64 eV at 300 K. The two states' parabolas cross 1.6 eV up, which is the classical barrier to capture without light. Any error in HSE06's gap passes into these energies.", "A hole traps itself beside it by 0.60 eV, and in the perfect crystal by 0.68 eV, so the defect hardly binds it, and the energy and levels at a charge of +1 aren't counted.", "These numbers aren't settled, and are only for information. With the Fermi level at the valence-band top, the formation energy came out at 1.72 eV at a charge of +2 and −0.12 eV at +1. A localised carrier's energy is from an orbital of the distorted cell without it, and moves with its band edge from r²SCAN to HSE06. Counted from the valence-band top, the runs put the level (+1/0) at 0.60 eV.", "The remaining notes are on the crystal's structure and ground state.", "An estimate puts this formula's other structure higher. It rests on a stored DFT result in our DFT code's r²SCAN+rVV10, shifted by a fit to the scale of our DFT code's r²SCAN. Only the shift depends on a structure that a learned potential relaxed."]}, "run_times": {"this_property": ["Our DFT code, r²SCAN single point (10 atoms, 98 k-points): 3 s on 4 vCPUs (AMD EPYC 9R45).", "Our DFT code, HSE06 single point with band energies (10 atoms, 72 k-points, bands at 1 k-point): 7 s on 16 vCPUs (AMD EPYC).", "Our DFT code, r²SCAN single point with band energies (10 atoms, 243 k-points, bands at 4 k-points): 6 s on 4 vCPUs (AMD EPYC 7R13).", "Our DFT code, r²SCAN DFPT Γ-point phonons, permittivity and Born charges with their ground state (10 atoms, 98 k-points, further k-points of its own for the field's response): 20 s on 4 vCPUs (AMD EPYC 9R45).", "pydefect, finite-size charge corrections, 18 runs: 2 to 7 s each on 4 vCPUs, summing to 52 s.", "Its runs, timed or not, include those on the perfect crystal, and any on an element, but not those behind its hull of competing phases."]}}